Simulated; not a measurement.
{"formula": "LuCuO2", "space_group": "R-3m", "property": "phonon spectrum", "method": {"name": "harmonic phonons by finite displacements in r²SCAN", "program": "The DFT code for the forces and phonopy 4.13 for the interpolation, with our own scripts for the force constants and sums", "known_error": "In our tests of r²SCAN on insulators without moments, the highest optical frequency at Γ, without any longitudinal shift, was typically 1.3% from the measured one (91 crystals) and the entropy at 298 K 1.2% (62), with nine in ten within about 6 and 4%, but one soft polar mode was 30% too low."}, "notes": ["The force constants are from frozen waves at 8 distinct wavevectors, on a superlattice that is at least 13 Å across.", "The LO–TO splitting is from Born charges and ε∞ found by perturbation theory with r²SCAN.", "The optical frequencies at Γ are without the shift of the longitudinal modes.", "The sums over the modes are given whether or not the crystal survives to each temperature, and leave out anharmonicity and thermal expansion.", "An instability between the calculated wavevectors could be missed, as could a weak one to a uniform strain.", "The Debye temperature is that of a Debye spectrum with the same mean frequency, and can lie far from the usual one, which rests on the sound waves.", "The dispersion's lines are in the reciprocal axes of the conventional cell, and run from Γ up to the wave that doubles the primitive cell. A point with * is interpolated, which is least sure for the lowest branches, and can make a real mode imaginary. At ζ = 0 the longitudinal modes have their shift for that direction.", "Wavevectors q are in the reciprocal axes of the conventional cell.", "The remaining notes are on the crystal's structure and ground state.", "r²SCAN binds monovalent Cu in oxides too weakly against divalent Cu and the metal, by about 0.1 eV for each Cu atom in our test against measurement. So it makes Cu₂O unstable against CuO and Cu, though the real one is stable.", "r²SCAN puts Cu's and Ag's filled d levels too high, so such a compound's gap is typically 0.8 to 1.5 eV too narrow, and can close."], "structure": {"cell": {"a": 3.427, "c": 17.074}, "sites": [["Lu", "3a", 0, 0, 0], ["Cu", "3b", 0, 0, 0.5], ["O", "6c", 0, 0, 0.3937]], "relaxed_in": "r²SCAN", "starting_structure": "a calculated one, made by putting other elements into a structure from the Materials Project or the Crystallography Open Database and relaxing it with the learned potential PET-OMat"}, "values": {"has_imaginary_modes": false, "highest_frequency_cm-1": 742, "optical_frequencies_at_gamma_cm-1": [113, 113, 225, 318, 318, 396, 396, 618, 691], "highest_longitudinal_frequency_at_gamma_cm-1": 722, "frequencies_at_zone_boundary_cm-1": {"q = (0, 0, 3/2)": [29, 29, 109, 109, 140, 223, 285, 285, 415, 415, 668, 742], "q = (0, 1/2, 1)": [34, 77, 89, 116, 165, 235, 364, 366, 367, 471, 619, 648], "q = (1/2, 0, 1/2)": [69, 69, 97, 107, 200, 209, 341, 344, 390, 485, 609, 657]}, "dispersion_cm-1": {"(ζ, 0, 0)": {"ζ = 0": [0, 0, 0, 113, 120, 225, 318, 396, 396, 460, 618, 691], "ζ = 3/8*": [54, 76, 85, 111, 183, 209, 346, 354, 384, 479, 628, 645], "ζ = 3/4": [75, 81, 104, 105, 143, 216, 314, 373, 403, 439, 613, 695], "ζ = 9/8*": [52, 69, 105, 110, 115, 226, 301, 362, 401, 407, 644, 721], "ζ = 3/2": [34, 77, 89, 116, 165, 235, 364, 366, 367, 471, 619, 648]}, "(ζ, ζ, 0)": {"ζ = 0": [0, 0, 0, 113, 120, 225, 318, 396, 396, 460, 618, 691], "ζ = 1/6*": [44, 81, 85, 114, 163, 203, 349, 365, 385, 469, 633, 650], "ζ = 1/4": [52, 77, 89, 136, 190, 200, 337, 376, 383, 481, 621, 643], "ζ = 1/3*": [49, 81, 83, 158, 177, 211, 328, 383, 389, 487, 606, 647], "ζ = 1/2": [34, 77, 89, 116, 165, 235, 364, 366, 367, 471, 619, 648]}, "(0, 0, ζ)": {"ζ = 0": [0, 0, 0, 113, 113, 257, 318, 318, 396, 396, 691, 722], "ζ = 3/8*": [11, 11, 47, 112, 112, 253, 313, 313, 400, 400, 686, 727], "ζ = 3/4*": [20, 20, 90, 111, 111, 244, 300, 300, 407, 407, 677, 734], "ζ = 9/8*": [27, 27, 110, 110, 125, 231, 289, 289, 413, 413, 670, 740], "ζ = 3/2": [29, 29, 109, 109, 140, 223, 285, 285, 415, 415, 668, 742]}}, "density_of_states": {"bin_width_cm-1": 40, "percent_of_modes": [1, 12, 18, 6, 5, 8, 0, 1, 9, 14, 3, 5, 2, 0, 0, 8, 7, 2, 0]}, "mean_frequency_cm-1": 297, "mean_frequency_by_element_cm-1": {"Lu": 128, "Cu": 158, "O": 450}, "debye_temperature_of_the_mean_frequency_K": 569, "widest_gap_cm-1": 116, "branch_groups": [{"branches": 6, "range_cm-1": [0, 257], "kinetic_energy_percent": {"Lu": 48, "Cu": 46}}, {"branches": 4, "range_cm-1": [285, 488], "kinetic_energy_percent": {"O": 96}}, {"branches": 2, "range_cm-1": [604, 742], "kinetic_energy_percent": {"O": 90, "Cu": 10}}], "zero_point_energy_meV_per_atom": 55.2, "vibrational_free_energy_meV_per_atom": {"50 K": 55, "100 K": 51, "200 K": 37, "298 K": 14, "600 K": -94, "1000 K": -294}, "vibrational_entropy_J_per_K_mol_atoms": {"50 K": 3.3, "100 K": 9.0, "200 K": 18.6, "298 K": 26.0, "600 K": 41.5, "1000 K": 53.8}, "isochoric_heat_capacity_J_per_K_mol_atoms": {"50 K": 5.8, "100 K": 10.7, "200 K": 17.0, "298 K": 20.3, "600 K": 23.5, "1000 K": 24.4}, "isochoric_specific_heat_at_298_K_J_per_g_K": 0.3, "mean_on_site_force_constant_N_per_m": {"Lu": 227, "Cu": 177, "O": 210}, "rms_displacement_along_one_axis_at_298_K_Å": {"Lu": 0.081, "Cu": 0.117, "O": 0.083}, "rms_displacement_along_one_axis_at_0_K_Å": {"Lu": 0.032, "Cu": 0.051, "O": 0.053}, "rms_displacement_by_axis_at_298_K_Å": {"Lu": {"c": 0.106, "perpendicular to c": 0.065}, "Cu": {"c": 0.072, "perpendicular to c": 0.134}, "O": {"c": 0.076, "perpendicular to c": 0.086}}}, "ground_state": {"method": "r²SCAN", "program": "dft", "energy_above_hull_meV_per_atom": 31, "magnetic_order": "none"}, "notes_on_the_results": {"notes": ["The zone's boundary is listed only where a wave doubles the cell. The softest mode there has 86% of its kinetic energy on Lu and 14% on O, and moves the atoms mostly perpendicular to c."]}, "run_times": {"this_property": ["r²SCAN single point, 34 runs: from 7 s (4 atoms, 256 k-points) to 44 s (16 atoms, 64 k-points) on 4 vCPUs (AMD EPYC), summing to 15 min.", "r²SCAN DFPT permittivity and Born charges with their ground state (4 atoms, 256 k-points, further k-points of its own for the field's response): 15 s on 4 vCPUs (AMD EPYC).", "phonopy, phonon spectrum and thermal properties from given force constants (4 atoms): 2 s on 4 vCPUs (AMD EPYC).", "phonopy, phonon density of states from given force constants (4 atoms): 2 s on 4 vCPUs (AMD EPYC).", "phonopy, phonon dispersion from given force constants (4 atoms): 1 s on 4 vCPUs (AMD EPYC).", "Together these used 62 vCPU-minutes."]}}